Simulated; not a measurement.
{"title": "Diffusion of Si through Ta₂AlC, by Al vacancies", "series": ["Guests in Ta₂AlC, on the Al site", "Si in conducting carbides, on a metal's site"], "method": "Plane-wave PAW DFT in our DFT code, in a neutral periodic cell of the ideal crystal, of fixed size, at 0 K, with no zero-point energy or spin–orbit coupling. The learned potential PET-OMat-S 1.0 proposed starting structures, and gives none of the values. r²SCAN relaxed them with quicker settings: a 2×2×2 k-mesh, a smearing of 0.2 eV, coarser grids, larger cores for a host's late metals, and plane waves that fade out around 390 eV. r²SCAN's energies are single points at those structures, on a 6×6×5 mesh (interpolated from a coarser one) with that cutoff at 390 eV and a search for lower electronic and magnetic states, and are extrapolated from a smearing of 0.1 eV to none. PBEsol, RPBE and optB86b-vdW gave single points on the coarse mesh, with spin only where r²SCAN has moments and with those structures stretched to each one's own lattice, and take r²SCAN's correction for the mesh. HSE06 did likewise at r²SCAN's lattice, for r²SCAN's lowest form and highest saddle alone, though a hybrid on so coarse a mesh is unreliable in a conductor. Tantalum has 13 valence electrons.", "search": "The potential found 9 forms and tried 39 paths between them. r²SCAN then made 9 relaxations, screened the saddles that could matter by single points, and made 4 climbing-image elastic bands, from bent starts. No saddle's vibrations were calculated. The search allows one vacancy, within 6.1 Å of the guest, and at most one host atom on a wrong site, so it leaves out clusters of vacancies. This is diffusion through the perfect lattice, while in a real film grain boundaries are often much faster.", "definitions": "The migration barrier is the highest saddle of the lowest path found on which the guest can travel without end, over the defect's lowest form. The pair has to travel as a whole, so the vacancy must also get round the guest, or leave it and come back. A binding energy is positive where the two attract. The activation energies are the highest saddle over the lone guest on its site, with and without the cost of making the vacancy, and hold at low temperature while few guests are paired. But where a vacancy costs less than the binding energy, most guests on these sites are paired in equilibrium, so the one with equilibrium vacancies counts from the pair, and equals the migration barrier. Clusters aren't allowed for. A guest that prefers another sort of site has to pay that difference too. A removed host atom joins its own pure element (body-centred cubic Ta; face-centred cubic Al; diamond), so energies for different sites aren't for one equilibrium. A relaxation volume is by how much the defect would swell the crystal at a fixed shape (which the bulk modulus also assumes), and directions are on the conventional cell's three axes.", "known_errors": "Against measurements, the main method's activation energies with equilibrium vacancies, taken at a pure element's chemical potential or midway between the two and not at these records' narrower limits, were 51% off on average (2.25 eV, and at worst 101% too high, for Mo in MoSi₂) for 10 cases in TiC, ZrC, NbC, NiAl, MoSi₂, TiSi₂, CoSi₂ and TiN, and 9 were too high. That misses our mark for the values. The other functionals erred alike. The cell's size and the search's limits explain a part. The rest, which wasn't tested, is probably that real samples are off stoichiometry, and diffuse by clusters of defects or along boundaries. So diffusion in a real film may be many decades faster. The barrier wasn't checked apart from the other terms. In tests, a final mesh 1.6 times as dense moved 9 barriers by 0.01 eV on average (0.4% of their size, and 0.03 eV at most), and 21 vacancies' formation energies by 0.03 eV on average (1.4% of their size, and 0.13 eV at most). Cells of twice the size moved 14 barriers by 0.09 eV on average (3.0% of their size, and 0.39 eV at most), and 12 vacancies' formation energies by 0.07 eV on average (2.3% of their size, and 0.29 eV at most). VASP in our DFT code's place moved 7 barriers by 0.01 eV on average (0.3% of their size, and 0.02 eV at most), and 4 vacancies' formation energies by 0.01 eV on average (0.3% of their size, and 0.02 eV at most). The search can miss a lower path or form. Of 53 routes that a test searched again, twice as hard and with other potentials, 4 ended with a saddle or a resting form over 0.1 eV lower, and 2 with one that much higher, by up to 23% of the barrier. Binding energies are less sure in proportion. The denser mesh moved 7 of them by 0.03 eV on average (9% of their size, and 0.06 eV at most), and the larger cells moved 10 by 0.04 eV (10%, and 0.14 eV at most).", "host": {"name": "Ta₂AlC", "structure": "layered MAX phase", "space_group": "P6_3/mmc (194)", "r²SCAN lattice constants, Å": [3.076, 3.076, 13.93], "r²SCAN bulk modulus, GPa": 205, "supercell": "128 sites, at least 12.3 Å from their images", "formation energy, eV per atom": {"r²SCAN": -0.62, "PBEsol": -0.58, "RPBE": -0.56, "optB86b-vdW": -0.57}}, "values": {"migration barrier, eV": {"r²SCAN": 0.74, "PBEsol": 0.74, "RPBE": 0.7, "optB86b-vdW": 0.7, "HSE06": 0.75}, "vacancy's formation energy, eV": {"against pure Al": {"r²SCAN": 2.94, "PBEsol": 3.01, "RPBE": 2.71, "optB86b-vdW": 2.92}}, "activation energy with equilibrium vacancies, eV": {"against pure Al": {"r²SCAN": 3.44, "PBEsol": 3.57, "RPBE": 3.22, "optB86b-vdW": 3.44}}, "binding energy of the lowest pair, eV": {"r²SCAN": 0.24, "PBEsol": 0.18, "RPBE": 0.18, "optB86b-vdW": 0.18}, "activation energy at a fixed concentration of vacancies, eV": {"r²SCAN": 0.51, "PBEsol": 0.56, "RPBE": 0.52, "optB86b-vdW": 0.52}, "r²SCAN binding energy of a pair 5.33 Å apart, partly with the quicker settings, eV": 0.1, "the path's highest hop that moves the guest": {"in which": "the guest moves 2.84 Å", "its top over the lowest pair, eV": {"r²SCAN": 0.46, "PBEsol": 0.54, "RPBE": 0.48, "optB86b-vdW": 0.5}}, "directions": "That barrier is for travel within the (0 0 1) plane or any equivalent. No way in all three dimensions was established. A vacancy that goes further than 6.1 Å from the guest wasn't tried, and might open more directions at that barrier.", "agreement": "r²SCAN, PBEsol, RPBE and optB86b-vdW put the migration barrier from 0.70 to 0.74 eV, a spread of 5% of r²SCAN's value."}, "rates": {"about": "Each is log₁₀ of a rate in s⁻¹, as ν exp(−E/kT) with that functional's energy. ν is 4 THz, the frequency in a sine-shaped well of the limiting hop's r²SCAN height, length and mass. That leaves out the entropy and the number of equivalent hops, which can add two or more decades, and an error of 0.1 eV is 0.75 decades at 400 °C.", "one pair's passages over the highest saddle": {"100 °C": {"r²SCAN": 2.6, "PBEsol": 2.6, "RPBE": 3.2, "optB86b-vdW": 3.1}, "400 °C": {"r²SCAN": 7.0, "PBEsol": 7.1, "RPBE": 7.4, "optB86b-vdW": 7.3}, "800 °C": {"r²SCAN": 9.1, "PBEsol": 9.1, "RPBE": 9.3, "optB86b-vdW": 9.3}}}, "the lowest form, in r²SCAN": {"form": "The guest is on a site of Al, 0.12 Å from its centre. Empty site: Al (3.0 Å from the guest).", "guest's nearest atoms' distances, Å": {"Ta": [2.73, 2.73, 2.81, 2.81, 2.87, 2.87], "Al": [3.0, 3.05, 3.15, 3.19, 3.25]}, "guest's Bader charge, e": -1.2, "guest's Bader volume, Å³": 22.2, "guest's moment, μB": 0.0, "relaxation volume, Å³": -4.7, "atoms around the guest (x y z from it, Å)": "Ta 1.45 0.79 -2.18; Ta 1.45 0.79 2.18; Ta -1.60 0.78 -2.17; Ta -1.60 0.78 2.17; Ta -0.08 -1.87 -2.17; Ta -0.08 -1.87 2.17; Al 3.00 -0.08 0.00; Al -1.54 2.64 0.00; Al 1.50 -2.78 0.00; Al -3.19 -0.11 0.00; Al -1.67 -2.79 0.00"}, "the highest saddle, in r²SCAN": {"on a hop in which": "an atom of Al moves 2.91 Å", "that atom's nearest atoms' distances, Å": {"Al": [2.6, 2.86], "Ta": [2.64, 2.64, 2.91, 2.91, 3.13, 3.13]}, "guest's nearest atoms' distances, Å": {"Ta": [2.77, 2.77, 2.78, 2.78, 2.84, 2.84], "Al": [3.08, 3.14, 3.16, 3.19, 3.19]}, "guest's moment, μB": 0.0, "relaxation volume, Å³": -2.6, "atoms around the guest (x y z from it, Å)": "Ta 1.54 0.83 -2.15; Ta 1.54 0.83 2.15; Ta -1.53 0.83 -2.17; Ta -1.53 0.83 2.17; Ta -0.01 -1.82 2.17; Ta -0.01 -1.82 -2.17; Al -1.48 2.70 0.00; Al -3.14 -0.05 0.00; Al 1.55 -2.75 0.00; Al 3.17 -0.29 0.00; Al -1.60 -2.76 0.00"}, "path": {"about": "Energies here are r²SCAN's with the quicker settings, over form A, which is the lowest with the final ones. These hops can be repeated without end, and each round advances the guest by 2.66 Å along [1 2 0] on average.", "forms": {"A": {"energy, eV": 0.0, "form": "The guest is on a site of Al, 0.12 Å from its centre. Empty site: Al (3.0 Å from the guest)."}, "B": {"energy, eV": 0.18, "form": "The guest is on a site of Al, 0.02 Å from its centre. Empty site: Al (5.3 Å from the guest)."}}, "hops": [{"from": "A", "to": "B", "in which": "an atom of Al moves 2.91 Å", "top, eV": 0.76}, {"from": "B", "to": "A", "in which": "an atom of Al moves 2.91 Å", "top, eV": 0.76}, {"from": "A", "to": "A", "in which": "an atom of Al moves 2.92 Å", "top, eV": 0.66}, {"from": "A", "to": "A", "in which": "the guest moves 2.84 Å", "top, eV": 0.47}]}, "run_times": ["r²SCAN relaxation of the perfect supercell, in our DFT code (128 atoms): 80 s on 16 vCPUs (AMD EPYC).", "r²SCAN single points at the full cutoff, on the fine mesh with a search for lower electronic states, and on the coarse mesh, in our DFT code, 8 runs (127 to 128 atoms): 360 to 1,915 s each on 32 vCPUs (AMD EPYC, Intel Xeon).", "single points in PBEsol, RPBE, optB86b-vdW, in our DFT code, 4 runs (127 to 128 atoms): 124 to 837 s each on 8 vCPUs (AMD EPYC, AMD EPYC 9755, Intel Xeon).", "relaxations of a reference crystal or molecule in each functional, in our DFT code, 10 runs (1 to 8 atoms): 4 to 43 s each on 8 vCPUs (AMD EPYC, Intel Xeon).", "a search for forms and paths with the learned potential PET-OMat-S 1.0, which only proposes structures (127 atoms): 740 s on 8 vCPUs (AMD EPYC).", "a stretch of the search for the lowest path, which is many r²SCAN relaxations and elastic bands, in our DFT code (127 atoms): 1,904 s on 16 vCPUs (AMD EPYC).", "single points in HSE06, in our DFT code (127 atoms): 50 s on one H100.", "a search for single sites' forms with the learned potential PET-OMat-S 1.0, which only proposes structures, 2 runs (127 to 128 atoms): 90 to 206 s each on 4 vCPUs (AMD EPYC, Intel Xeon).", "r²SCAN relaxations of one site, in our DFT code, 2 runs (127 to 128 atoms): 160 to 257 s each on 8 vCPUs (AMD EPYC, Intel Xeon)."]}